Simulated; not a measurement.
{"formula": "Na2SeO4", "space_group": "Fddd", "property": "quasiparticle band gap", "method": {"name": "G₀W₀ from r²SCAN, without phonons or spin–orbit coupling, but for the values that name the coupling", "program": "dft", "known_error": "In our tests on 11 crystals to which it gave over 7 eV, G₀W₀ from r²SCAN missed the measured band gap by 0.45 eV on average and by up to 0.9, and was too wide in all five oxides and too narrow in three of four fluorides."}, "notes": ["For the gap with spin–orbit coupling, each band edge is moved as the coupling moves it in r²SCAN.", "Excitons absorb light below this gap: by some tens of meV in a covalent semiconductor, by up to several tenths of an eV in an oxide, and by 1 to 4 eV where molecular ions or separate groups, such as NO₂⁻ or VO₄³⁻, hold them.", "The DFT code gives the quasiparticle levels, and our own scripts extrapolate them in plane waves and k-points and interpolate them onto a denser mesh of k-points.", "Coordinates of k are in the reciprocal axes of the conventional cell."], "caution": "The crystal's structure or ground state is in some doubt; see the notes after the results.", "values": {"band_gap_eV": 7.47, "gap_type": "indirect, but nearly direct", "valence_top_at": "near k = (0, 0.41, 0)", "conduction_bottom_at": "Γ", "least_direct_gap_eV": 7.54, "least_direct_gap_at": "Γ", "numerical_error_eV": 0.08, "quasiparticle_weight_at_valence_top": 0.79, "quasiparticle_weight_at_conduction_bottom": 0.86, "gap_between_the_same_states_in_r²SCAN_eV": 4.38, "gap_between_the_same_states_with_bare_exchange_eV": 14.5, "band_gap_with_spin_orbit_eV": 7.47, "least_direct_gap_with_spin_orbit_eV": 7.54}, "structure": {"origin_choice": 2, "cell": {"a": 6.091, "b": 10.09, "c": 12.549}, "sites": [["Na", "16f", 0.125, 0.4403, 0.125], ["Se", "8a", 0.125, 0.125, 0.125], ["O", "32h", 0.03, 0.2763, 0.4477]], "relaxed_in": "r²SCAN", "starting_structure": "a measured one from the Crystallography Open Database"}, "ground_state": {"method": "r²SCAN", "program": "dft", "energy_above_hull_meV_per_atom": 0, "band_gap_eV": 4.38, "magnetic_order": "none"}, "notes_on_the_results": {"notes": ["At their nearest, the two edges' k-points lie 0.25 Å⁻¹ apart.", "On 45 k-points, with the screening and the empty bands cut off at 100 eV, G₀W₀'s gap is an unconverged 7.12 eV. Extrapolating the mesh, from 24 and 45 points, changes that by 0.00 eV. Extrapolating the basis, by runs with harder PAW files and cutoffs of up to 260 eV on a coarser mesh, and by a remainder that is fitted to higher cutoffs in small cells, changes it by +0.35 eV. An edge lies between the mesh's points, where the correction is interpolated. The numerical error is about ±0.08 eV, mostly from the basis.", "Spin–orbit coupling changes r²SCAN's gap by under 0.02 eV.", "The remaining notes are on the crystal's structure and ground state.", "Learned potentials relaxed some other structures of this formula and put them higher, and DFT didn't calculate them, so one may still be lower."]}, "run_times": {"this_property": ["G₀W₀@r²SCAN quasiparticle energies with their ground state, 4 runs (14 atoms): from 4 s (3 k-points, 496 bands, 100 eV screening cutoff) to 18 s (24 k-points, 496 bands, 100 eV screening cutoff) on 4 vCPUs (AMD EPYC), summing to 40 s.", "G₀W₀@r²SCAN quasiparticle energies with their ground state, 2 runs (14 atoms): 11 s (45 k-points, 496 bands, 100 eV screening cutoff) and 18 s (3 k-points, 1,894 bands, 260 eV screening cutoff) on 16 vCPUs (AMD EPYC).", "r²SCAN single point with band energies (14 atoms, 48 k-points, bands at 16 k-points): 8 s on 4 vCPUs (AMD EPYC).", "r²SCAN+SOC single point with band energies (14 atoms, 48 k-points, with a search for the band edges over many further k-points): 11 s on 16 vCPUs (AMD EPYC).", "r²SCAN single point with band energies (14 atoms, 48 k-points, bands at 1 k-point): 5 s on 4 vCPUs (AMD EPYC).", "Together these used 14 vCPU-minutes."]}}